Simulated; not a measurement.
{"material": "amorphous Ge₄₄Se₃₂Te₂₄", "family": "selector and phase-change alloys", "design": {"base": "Ge", "second": "Te", "second_percent": 24, "third": "Se", "third_percent": 32, "fourth": null, "fourth_percent": 0}, "nominal_atomic_percent": {"Ge": 44.0, "Se": 32.0, "Te": 24.0}, "method": "One cell of this glass, which learned potentials quenched from the melt and DFT then relaxed. One cell's values scatter about the glass's. The melts were cooled under a load, which was chosen to bring six trial glasses near their measured densities. So fast a quench leaves more disorder than a real glass has, and the composition may really crystallise or unmix. VASP then calculated the cells in r²SCAN+rVV10 at one k-point, without spin. A cell counts as relaxed if no force is over 0.15 eV/Å. A learned potential proposes how the ions follow a strain or a field, and directions in which it slides are pinned. That can leave one cell's modulus a fifth too high. The moduli are Voigt's averages, an upper bound. Neighbours are counted within 0.4 Å of the sum of their covalent radii but not across four-membered rings, and their means are over the atoms. The mean bond length averages each kind of bond's median. The formation energy is from the elements' crystals and molecules, whose runs had their own cutoff and k-meshes, with no correction. The electrons' responses are plain r²SCAN's. The spectrum is of independent electrons on a finer mesh, with the empty bands raised by HSE06's shift. Tauc's line is fitted where α is 100,000 to 400,000 per cm. The index is at 1550 nm, from that spectrum alone. The index leaves out the defects' absorption, below the Tauc gap or under 0.25 eV in r²SCAN. A nearly gapless cell's index can be a fifth from the others'.", "check_against_measurements": {"summary": "Against measurements on chalcogenide films and glasses, this method's mean error, and its root-mean-square error in a change, were: density 3% low and 4% (32 cases, and 1 with no value); Young's modulus 14% low and 20% (32 cases); index 7% high and 11% (18 cases); dielectric constant κ 4% high and 24% (8 cases, and 2 with no value); Tauc gap 22% low and 29% (27 cases). Over amorphous materials of all sorts, they were 1% high and 2% for 50 bond lengths, and 1% high and 13% for 53 coordination numbers. Between like materials the Tauc gap did no better than predicting no change. There were too few cases to judge dielectric constant κ. No formation energy or thermal conductivity was compared.", "properties": {"density": {"bar": "met", "least_change_taken_as_resolved": "10%"}, "Young's modulus": {"bar": "missed, with an error in a change of 20%, against a bar of 13% and 44% for predicting no change", "least_change_taken_as_resolved": "22%"}, "refractive index": {"bar": "missed, with an error in a change of 11%, against a bar of 3.5% and 22% for predicting no change", "least_change_taken_as_resolved": "13%"}, "mean bond length": {"bar": "missed, with an error in a change of 2.7% among films, against a bar of 2% and 22% for predicting no change", "least_change_taken_as_resolved": "4%"}, "mean coordination number": {"bar": "missed, with an error in a change of 13% (15% among films), against a bar of 10% and 69% for predicting no change", "least_change_taken_as_resolved": "17%"}}, "failed": {"Tauc gap, between like materials": "an error in a change of 29%, against a bar of 9% and 24% for predicting no change"}}, "atoms_in_the_cell": {"Ge": 44, "Se": 32, "Te": 24}, "density_g_per_cm3": 4.929, "youngs_modulus_gpa": 22.208, "mean_coordination": 2.92, "mean_bond_length_angstrom": 2.552, "formation_energy_ev_per_atom": -0.06, "static_dielectric_constant": 18.343, "refractive_index": 3.492, "tauc_gap_ev": 0.827, "bulk_modulus_gpa": 17.292, "shear_modulus_gpa": 8.635, "electronic_dielectric_constant": 10.622, "hse06_gap_between_levels_at_gamma_ev": 0.965, "failures": [], "structure_from_the_learned_potential": {"cubic_cell_side_angstrom": 14.383, "positions_angstrom": {"Ge": [[8.518, 7.543, 13.549], [9.253, 13.94, 11.083], [13.936, 13.112, 5.7], [2.972, 14.144, 2.454], [12.183, 8.206, 6.986], [12.026, 9.827, 2.733], [2.875, 13.274, 7.53], [7.007, 0.299, 13.74], [11.039, 10.549, 6.836], [8.341, 3.225, 3.544], [10.706, 0.314, 7.815], [3.681, 5.151, 2.249], [10.422, 1.267, 5.549], [12.452, 3.63, 7.579], [1.316, 8.652, 13.359], [9.881, 5.643, 1.563], [10.338, 7.806, 2.856], [7.74, 10.877, 12.953], [2.261, 2.128, 2.131], [0.976, 0.112, 10.838], [4.243, 12.998, 10.444], [6.974, 7.859, 8.683], [7.388, 5.196, 1.226], [7.83, 3.675, 12.169], [12.694, 0.731, 4.729], [3.519, 3.128, 11.268], [0.29, 7.125, 4.592], [4.039, 9.133, 7.614], [10.542, 9.547, 10.257], [14.34, 11.11, 11.344], [14.382, 3.927, 9.67], [5.474, 11.821, 0.988], [8.15, 10.056, 4.267], [1.979, 6.897, 1.688], [6.616, 4.103, 9.094], [13.146, 7.871, 10.384], [13.427, 0.297, 2.373], [4.971, 11.883, 4.677], [11.915, 4.627, 4.427], [9.46, 11.345, 0.375], [3.629, 5.754, 8.077], [12.554, 0.007, 13.09], [4.676, 5.528, 5.817], [14.155, 5.451, 12.932]], "Se": [[0.053, 2.14, 1.249], [7.138, 12.897, 11.688], [0.497, 6.239, 10.611], [3.971, 13.53, 0.367], [1.867, 9.252, 1.194], [5.327, 6.049, 9.821], [10.229, 3.609, 6.134], [4.609, 14.179, 4.192], [13.851, 6.003, 6.488], [8.258, 8.935, 11.523], [11.813, 13.681, 0.994], [11.036, 7.012, 9.88], [12.07, 1.732, 9.097], [10.699, 3.517, 2.328], [5.741, 7.889, 6.392], [9.139, 10.31, 8.349], [3.245, 0.672, 11.73], [2.082, 6.356, 13.522], [1.875, 12.352, 9.516], [8.606, 14.368, 8.857], [13.673, 9.43, 8.713], [0.401, 13.116, 12.902], [4.822, 10.448, 2.797], [13.633, 2.903, 5.257], [2.244, 7.701, 8.205], [6.01, 2.418, 10.69], [7.165, 2.851, 1.338], [5.497, 10.29, 13.562], [7.658, 12.92, 1.248], [4.94, 14.04, 8.275], [2.19, 9.955, 11.664], [6.542, 6.191, 13.566]], "Te": [[8.273, 9.008, 1.507], [2.807, 11.02, 6.028], [10.449, 11.48, 4.276], [13.086, 8.956, 12.86], [1.287, 0.601, 6.522], [3.628, 3.373, 0.315], [9.388, 1.429, 12.874], [7.017, 11.547, 6.184], [11.12, 12.35, 11.811], [0.832, 12.728, 2.731], [9.114, 7.647, 5.156], [2.517, 3.409, 8.66], [2.763, 7.739, 4.373], [5.892, 6.31, 3.036], [0.324, 2.944, 12.128], [12.303, 12.65, 7.981], [6.299, 3.537, 6.628], [5.406, 9.877, 9.629], [2.7, 3.736, 4.183], [10.524, 5.866, 13.431], [13.921, 6.09, 2.315], [8.363, 0.64, 4.225], [9.006, 4.456, 9.862], [13.596, 9.483, 4.885]]}}, "structure_relaxed_by_dft": {"cubic_cell_side_angstrom": 14.357, "positions_angstrom": {"Ge": [[8.57, 7.483, 13.488], [9.244, 13.903, 11.124], [13.879, 13.105, 5.738], [2.905, 14.059, 2.337], [12.241, 8.017, 6.955], [12.063, 9.767, 2.724], [2.887, 13.3, 7.48], [6.853, 0.22, 13.647], [11.116, 10.501, 6.918], [8.273, 3.198, 3.566], [10.687, 0.356, 7.848], [3.721, 5.069, 2.231], [10.354, 1.206, 5.55], [12.304, 3.76, 7.544], [1.425, 8.718, 13.326], [9.862, 5.575, 1.552], [10.407, 7.719, 2.854], [7.771, 10.817, 12.916], [2.214, 2.091, 2.086], [0.813, 0.253, 10.829], [4.124, 13.09, 10.521], [6.997, 7.853, 8.637], [7.358, 5.151, 1.209], [7.812, 3.693, 12.244], [12.644, 0.752, 4.746], [3.391, 3.264, 11.305], [0.388, 7.101, 4.553], [4.079, 9.159, 7.546], [10.595, 9.494, 10.294], [14.353, 11.114, 11.285], [14.252, 3.997, 9.638], [5.468, 11.698, 0.948], [8.224, 10.012, 4.191], [2.078, 6.851, 1.603], [6.539, 4.09, 9.182], [13.171, 7.865, 10.386], [13.344, 0.241, 2.419], [4.997, 11.862, 4.609], [11.769, 4.622, 4.39], [9.47, 11.342, 0.372], [3.564, 5.801, 8.056], [12.458, 14.336, 13.124], [4.63, 5.497, 5.815], [14.208, 5.545, 12.949]], "Se": [[14.345, 2.044, 1.23], [7.117, 12.819, 11.635], [0.578, 6.264, 10.59], [3.835, 13.247, 0.258], [1.972, 9.232, 1.207], [5.279, 6.091, 9.8], [10.112, 3.558, 6.069], [4.62, 14.13, 4.026], [14.038, 6.012, 6.488], [8.256, 8.847, 11.481], [11.722, 13.592, 1.049], [11.087, 6.912, 9.941], [12.059, 1.835, 9.078], [10.68, 3.45, 2.352], [5.756, 7.866, 6.344], [9.201, 10.366, 8.461], [3.064, 0.823, 11.761], [2.234, 6.408, 13.449], [1.844, 12.46, 9.487], [8.591, 0.056, 8.913], [13.602, 9.442, 8.679], [0.334, 13.119, 12.892], [4.904, 10.34, 2.799], [13.529, 2.963, 5.204], [2.271, 7.822, 8.267], [5.859, 2.486, 10.845], [7.101, 2.806, 1.361], [5.546, 10.156, 13.511], [7.584, 12.897, 1.216], [4.92, 14.07, 8.316], [2.253, 10.017, 11.607], [6.559, 6.176, 13.503]], "Te": [[8.317, 8.926, 1.459], [2.816, 11.021, 5.973], [10.492, 11.483, 4.259], [13.134, 8.965, 12.87], [1.288, 0.638, 6.445], [3.531, 3.376, 0.223], [9.298, 1.355, 13.002], [7.113, 11.599, 6.044], [11.1, 12.278, 11.834], [0.787, 12.649, 2.773], [9.108, 7.572, 5.118], [2.457, 3.465, 8.645], [2.843, 7.751, 4.355], [5.867, 6.376, 2.935], [14.346, 2.992, 12.137], [12.317, 12.695, 8.056], [6.173, 3.485, 6.734], [5.551, 10.014, 9.443], [2.909, 3.555, 4.218], [10.571, 5.79, 13.386], [13.984, 6.094, 2.247], [8.282, 0.597, 4.19], [8.962, 4.357, 9.873], [13.599, 9.429, 4.918]]}}, "run_times": ["melt and quench on a learned NEP in LAMMPS, and an anneal on PET-MAD-S 1.6, 6 runs (100 atoms): 1,082 to 1,120 s each on 4 vCPUs (AMD EPYC).", "r²SCAN+rVV10 relaxation in VASP, 6 runs (100 atoms): 569 to 3,362 s each on 16 vCPUs (AMD EPYC, Intel Xeon).", "r²SCAN response to a field in VASP, 3 runs (100 atoms): 2,907 to 3,336 s each on 16 vCPUs (AMD EPYC).", "r²SCAN+rVV10 force constants in VASP, 3 runs (100 atoms): 635 to 960 s each on 16 vCPUs (AMD EPYC).", "r²SCAN+rVV10 elastic constants in VASP, 6 runs (100 atoms): 780 to 1,973 s each on 16 vCPUs (AMD EPYC, Intel Xeon).", "HSE06 levels in VASP, 4 runs (100 atoms): 183 to 354 s each on 16 vCPUs (AMD EPYC, Intel Xeon).", "r²SCAN optical spectrum in VASP, 4 runs (100 atoms): 485 to 912 s each on 16 vCPUs (AMD EPYC).", "r²SCAN response to a field in VASP, with no result: 156 s on 16 vCPUs (AMD EPYC)."]}